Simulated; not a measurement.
{"title": "GeH₃SiH₃(g) + H* → GeH₃* + SiH₄(g), at a surface Ge atom next to Si on H-covered Si(001)-2×1", "sort": "exchange with a surface group", "process": "epitaxy on Si from the vapour, or its doping, pretreatment or contamination", "equation": "GeH₃SiH₃(g) + H* → GeH₃* + SiH₄(g)", "surface": "H-covered Si(001)-2×1: rows of dimers, eight to a cell. Each dangling bond bears H. The site is the two atoms of one dimer (Ge and Si), which each bear H. The step takes place at the first of those two atoms. In the equation, * marks a group on the surface.", "molecules": ["germylsilane"], "series": [{"series": "exchange with a surface group, as the reaction changes (crystal: Si; face: (001)-2×1; cover of the other sites: H; at a surface Ge atom next to Si)", "what_changes": "the reaction", "here": "GeH₃SiH₃(g) + H* → GeH₃* + SiH₄(g)"}, {"series": "exchange with a surface group, as the site's atoms change (reaction: GeH₃SiH₃(g) + H* → GeH₃* + SiH₄(g); crystal: Si; face: (001)-2×1; cover of the other sites: H)", "what_changes": "the site's atoms", "here": "at a surface Ge atom next to Si"}], "method": {"slab": "The slab has 7 atomic layers, and was built at the bulk's r²SCAN+rVV10 lattice constants. Its lowest two layers are held, as is the underside's ending of H. The top's reconstruction and cover were chosen, and weren't tested against others. For this record DFT relaxed all but the 64 held atoms of the slab's 160 (GeSi₁₁₁H₄₈), in a periodic cell of 15.37 by 15.37 Å at 90° (2.36 nm²) that is 27.5 Å high. Any DFT that went into making the slab beforehand, as for its lattice constants, was done in our DFT code, another plane-wave PAW code.", "dft": "Plane-wave PAW DFT in VASP 6.6.1, with a cutoff of 500 eV, the single k-point (0.25, 0.25), Gaussian smearing of 0.02 eV and a dipole correction. Each gas is one molecule in a box, at the same cutoff. The PAW datasets are VASP's Ge_d, H_GW and Si, whose projectors are applied in real space on slabs. Structures were converged on r²SCAN+rVV10's own forces, to 0.03 eV/Å unless a doubt says otherwise, by our optimiser, in which a learned potential only chooses the next point. Each energy is then a single point from a fresh start, with its total moment held at a whole number. Where a closed shell on a slab had orbitals that polarise easily, or a narrow gap, a start with opposed moments was tried too, and a triplet if that won, if the gap was narrow or, in r²SCAN+rVV10, if one atom had filled and empty levels close together. A molecule with a small gap was tried at other total moments. Other methods began from r²SCAN+rVV10's moments, and on a slab kept an open shell's total. The lowest state is given, and that search can miss a lower one. The values in HSE06-D3(BJ), rev-vdW-DF2 and RPBE are such single points on r²SCAN+rVV10's structures, and not those methods' own minima or saddles. RPBE has no dispersion term, so can put a state that dispersion binds, as it does a large adsorbed molecule, far too high. Short launches in RPBE start each run, seed its spins, and print the charges of r²SCAN+rVV10's orbitals, which they then hold still. Their energies and forces, of which VASP can warn, aren't used.", "search": "Paths were searched with the potential PET-MAD (PET-MAD-S 1.6, learned from r²SCAN without spin), with D3(BJ) added. From 2 choices of reacting atoms it relaxed 144 poses with the bonds half made, tried to climb from 17 of them to saddles, and drove the bonds from 10 other starts, and found 4 paths, repeats included. The choices were of these sorts: the two bonds swap partners; the molecule's Ge atom gives one of its own H atoms to the leaving group, and takes the surface's. 2 of the lowest paths were then tried in DFT. The record gives one that runs downhill from the gas if there is one, and otherwise the lowest, preferring those without side reactions. Each saddle has a negative curvature in DFT, and was followed down on both sides. A lower path, or another reaction altogether, may exist. Any barrier between the gas and the path's start wasn't searched for in DFT.", "clusters": "A value “on a cluster” is the slab's in HSE06-D3(BJ), plus the named method's less HSE06-D3(BJ)'s on H16Ge2Si4, which is cut from each structure around the reacting atoms, with H on its 8 cut bonds. A gas is its own cluster. Those runs are PySCF's, all-electron and scalar-relativistic (X2C), with density fitting and no counterpoise correction. The functionals are in x2c-TZVPPall with added diffuse functions, and the VV10 and rVV10 terms are evaluated on densities that were converged without them. CCSD(T) is on restricted Hartree–Fock orbitals in x2c-TZVPPall, with a frozen core, and without the empty natural orbitals that MP2 and HSE06 hardly fill. MP2 adds those orbitals and the step to x2c-QZVPPall with diffuse functions, without extrapolating. Whatever the cluster leaves out, such as most of a molecule's binding by dispersion, stays the hybrid's. As a test of the cut, the change from r²SCAN+rVV10 to HSE06-D3(BJ) in the barrier differs by 0.00 eV between cluster and slab, or 0% of that value. In six other cases, ωB97M-V's values on a cluster lay a mean 0.07 eV (6%) from its values on the whole slab in our DFT code, mostly binding more, and 0.19 eV (25%) for one adsorption.", "zero_point_terms": "They are harmonic, from the vibrations of 14 atoms at and around the reacting bonds, with all the others held. Each is for r²SCAN+rVV10's own states, and needn't suit a method whose value is between others. DFT's are from central differences of 0.03 Å, which soften the turning of an X–H, so that a free H₂'s or HF's reads up to about 200i cm⁻¹. "}, "known_errors": ["This sort of step hasn't been checked against measurements. Where 17 of our saddles' energies from the gas were set against experiments, mostly for small molecules on silicon and metals, r²SCAN+rVV10 was off by 0.38 eV on average (70% of their mean size), and too low in 16. On the same structures the error was 0.30 eV (55%) in rev-vdW-DF2, 0.28 eV (51%) in RPBE. These checks, and any counts of repeated searches, are from calculations in our DFT code, another code. On our DFT code's structures for 81 cases, VASP's barriers and energies differed from that code's by a mean 0.016 eV in r²SCAN+rVV10 (1.4% of their mean size), by 0.009 eV or less in HSE06-D3(BJ) and RPBE (under 1%), and by 0.031 eV in rev-vdW-DF2 (3%). In the 38 quickest of 64 cases that were repeated whole, r²SCAN+rVV10's values differed by a median 0.013 eV (1%). But three of those searches ended with another path or site, and had values up to fourfold, or 1.5 eV, apart.", "In 94 random steps of this kind, a second search with two to four times the tries found a path more than 0.1 eV lower, or one with no barrier, in 6, where barriers averaged 1.0 eV. Six slower ones hadn't ended, and neither search can find a mechanism that wasn't among its routes.", "In our DFT code, a finer k-mesh moved barriers and reaction energies by under 0.01 eV on average (under 1%), and by 0.17 eV at most.", "Energies are electronic ones, extrapolated to no smearing, with no zero-point, thermal or entropy terms and no spin–orbit coupling. They hold for this slab and coverage, and the slab's size wasn't varied for this case."], "reacting_bonds": {"site_and_mechanism": "the molecule's Ge atom gives one of its own H atoms to the leaving group, and takes the surface's", "bonds_to_form": ["Ge161–Ge11", "Ge161–H159", "H166–Si162"], "bonds_to_break": ["Ge161–Si162", "Ge161–H166", "Ge11–H159"]}, "outcome": "Three saddles were found on the path.", "values": [{"quantity": "barrier", "definition": "The energy of saddle 1 less that of the adsorbed complex. It's the path's largest rise from a minimum to a later saddle. The path itself starts 0.09 eV above the latter, and no barrier between those two was calculated.", "eV": {"r²SCAN+rVV10": 1.55, "CCSD(T) on a cluster": 1.66, "HSE06-D3(BJ)": 1.6, "rev-vdW-DF2": 1.42, "RPBE": 1.47, "ωB97M-V on a cluster": 1.62}, "agreement": "The slab's 3 methods with dispersion span 0.18 eV, or 12% of r²SCAN+rVV10's value.", "zero_point_term_to_add_eV": {"r²SCAN+rVV10": -0.07}}, {"quantity": "saddle's energy from the gas", "definition": "The energy of saddle 1 less that of the reactants apart. It's negative where the saddle lies below the gas's level.", "eV": {"r²SCAN+rVV10": 1.2, "CCSD(T) on a cluster": 1.17, "HSE06-D3(BJ)": 1.07, "rev-vdW-DF2": 1.05, "RPBE": 1.85, "ωB97M-V on a cluster": 1.12}, "agreement": "The slab's 3 methods with dispersion agree on the sign, and span 0.15 eV, or 12% of r²SCAN+rVV10's value. RPBE, without dispersion, has the same sign as r²SCAN+rVV10.", "zero_point_term_to_add_eV": {"r²SCAN+rVV10": -0.04}}, {"quantity": "reverse barrier", "definition": "The energy of saddle 1 less that of the path's end. It's the largest such rise on the way back from the path's end.", "eV": {"r²SCAN+rVV10": 1.82, "CCSD(T) on a cluster": 2.01, "HSE06-D3(BJ)": 1.89, "rev-vdW-DF2": 1.73, "RPBE": 1.89, "ωB97M-V on a cluster": 1.92}, "agreement": "The slab's 3 methods with dispersion span 0.16 eV, or 9% of r²SCAN+rVV10's value.", "zero_point_term_to_add_eV": {"r²SCAN+rVV10": -0.06}}, {"quantity": "largest rise", "definition": "Each method's own largest rise from one state to a later one, between the reactants and the products, among the states that it calculated. In r²SCAN+rVV10 it's from the adsorbed complex to saddle 1.", "eV": {"r²SCAN+rVV10": 1.55, "CCSD(T) on a cluster": 1.66, "HSE06-D3(BJ)": 1.6, "rev-vdW-DF2": 1.42, "RPBE": 1.85, "ωB97M-V on a cluster": 1.62}, "agreement": "The slab's 3 methods with dispersion span 0.18 eV, or 12% of r²SCAN+rVV10's value.", "zero_point_term_to_add_eV": {"r²SCAN+rVV10": -0.07}}, {"quantity": "adsorption energy", "definition": "The energy of the adsorbed complex less that of the reactants apart. It's negative where the gas binds, before it reacts. Only places near the reacting sites were searched.", "eV": {"r²SCAN+rVV10": -0.35, "CCSD(T) on a cluster": -0.49, "HSE06-D3(BJ)": -0.53, "rev-vdW-DF2": -0.37, "RPBE": 0.38, "ωB97M-V on a cluster": -0.5}, "agreement": "The slab's 3 methods with dispersion agree on the sign, and span 0.18 eV, or 51% of r²SCAN+rVV10's value. RPBE, without dispersion, has the opposite sign to r²SCAN+rVV10.", "zero_point_term_to_add_eV": {"r²SCAN+rVV10": 0.03}}, {"quantity": "reaction energy", "definition": "The energy of the products apart less that of the reactants apart. It's negative where the step releases energy. The surface after was relaxed from this path's end, and may not be in its lowest form.", "eV": {"r²SCAN+rVV10": -0.42, "CCSD(T) on a cluster": -0.54, "HSE06-D3(BJ)": -0.5, "rev-vdW-DF2": -0.44, "RPBE": -0.23, "ωB97M-V on a cluster": -0.51}, "agreement": "The slab's 3 methods with dispersion agree on the sign, and span 0.08 eV, or 19% of r²SCAN+rVV10's value. RPBE, without dispersion, has the same sign as r²SCAN+rVV10.", "zero_point_term_to_add_eV": {"r²SCAN+rVV10": -0.01}}, {"quantity": "reaction energy before anything leaves", "definition": "The energy of the path's end less that of the reactants apart.", "eV": {"r²SCAN+rVV10": -0.63, "CCSD(T) on a cluster": -0.83, "HSE06-D3(BJ)": -0.82, "rev-vdW-DF2": -0.68, "RPBE": -0.04, "ωB97M-V on a cluster": -0.8}, "agreement": "The slab's 3 methods with dispersion agree on the sign, and span 0.19 eV, or 30% of r²SCAN+rVV10's value. RPBE, without dispersion, has the same sign as r²SCAN+rVV10.", "zero_point_term_to_add_eV": {"r²SCAN+rVV10": 0.02}}, {"quantity": "desorption energy of what leaves", "definition": "The energy of the products apart less that of the path's end. It includes the surface's relaxation afterwards, and no barrier to it was searched for.", "eV": {"r²SCAN+rVV10": 0.21, "CCSD(T) on a cluster": 0.29, "HSE06-D3(BJ)": 0.31, "rev-vdW-DF2": 0.23, "RPBE": -0.19, "ωB97M-V on a cluster": 0.29}, "agreement": "The slab's 3 methods with dispersion agree on the sign, and span 0.10 eV, or 48% of r²SCAN+rVV10's value. RPBE, without dispersion, has the opposite sign to r²SCAN+rVV10.", "zero_point_term_to_add_eV": {"r²SCAN+rVV10": -0.04}}], "rate_constants": {"about": "log₁₀ of rates in s⁻¹ over one saddle at one site, by harmonic transition-state theory. Each takes its method's energies, and r²SCAN+rVV10's quantum vibrations of the atoms that the zero-point terms cover, with those under 50 cm⁻¹ raised to that. The spread is that of the methods with dispersion. It isn't the whole error, since tunnelling, other paths, anharmonic motion and the other atoms' entropy are left out. None is given where a barrier is too low for the theory, or from a molecule that the method binds by under 3kT. They haven't been checked against measurements, and aren't rates of growth or etching.", "tables": [{"of": "From the gas over saddle 1. It's for a free site and an ideal gas at 1 Torr, and holds while adsorbed molecules mostly desorb again. None is given where they would mostly fill the site.", "rates": [{"celsius": 400, "log10_per_second": {"r²SCAN+rVV10": -6.3, "CCSD(T) on a cluster": -6.2, "HSE06-D3(BJ)": -5.4, "rev-vdW-DF2": -5.3, "RPBE": -11.2, "ωB97M-V on a cluster": -5.8}, "spread_in_decades": 1.0}, {"celsius": 600, "log10_per_second": {"r²SCAN+rVV10": -4.1, "CCSD(T) on a cluster": -4.0, "HSE06-D3(BJ)": -3.4, "rev-vdW-DF2": -3.3, "RPBE": -7.9, "ωB97M-V on a cluster": -3.7}, "spread_in_decades": 0.8}, {"celsius": 800, "log10_per_second": {"r²SCAN+rVV10": -2.7, "CCSD(T) on a cluster": -2.6, "HSE06-D3(BJ)": -2.1, "rev-vdW-DF2": -2.0, "RPBE": -5.8, "ωB97M-V on a cluster": -2.3}, "spread_in_decades": 0.7}, {"celsius": 1000, "log10_per_second": {"r²SCAN+rVV10": -1.7, "CCSD(T) on a cluster": -1.6, "HSE06-D3(BJ)": -1.2, "rev-vdW-DF2": -1.1, "RPBE": -4.3, "ωB97M-V on a cluster": -1.4}, "spread_in_decades": 0.6}]}, {"of": "From the adsorbed complex over saddle 1. The molecule can desorb instead, so this doesn't rank gases by how readily they react.", "rates": [{"celsius": 400, "log10_per_second": {"r²SCAN+rVV10": 2.4, "CCSD(T) on a cluster": 1.6, "HSE06-D3(BJ)": 2.0, "rev-vdW-DF2": 3.3, "RPBE": null, "ωB97M-V on a cluster": 1.9}, "spread_in_decades": 1.7}, {"celsius": 600, "log10_per_second": {"r²SCAN+rVV10": 5.0, "CCSD(T) on a cluster": 4.3, "HSE06-D3(BJ)": 4.7, "rev-vdW-DF2": 5.7, "RPBE": null, "ωB97M-V on a cluster": 4.6}, "spread_in_decades": 1.4}, {"celsius": 800, "log10_per_second": {"r²SCAN+rVV10": 6.6, "CCSD(T) on a cluster": 6.1, "HSE06-D3(BJ)": 6.4, "rev-vdW-DF2": 7.2, "RPBE": null, "ωB97M-V on a cluster": 6.3}, "spread_in_decades": 1.1}, {"celsius": 1000, "log10_per_second": {"r²SCAN+rVV10": null, "CCSD(T) on a cluster": 7.3, "HSE06-D3(BJ)": 7.5, "rev-vdW-DF2": 8.2, "RPBE": null, "ωB97M-V on a cluster": 7.5}}]}, {"of": "Backwards from the path's end over saddle 1. The molecule can desorb instead, so this doesn't rank gases by how readily they react.", "rates": [{"celsius": 400, "log10_per_second": {"r²SCAN+rVV10": null, "CCSD(T) on a cluster": -2.3, "HSE06-D3(BJ)": -1.4, "rev-vdW-DF2": -0.3, "RPBE": null, "ωB97M-V on a cluster": -1.7}}, {"celsius": 600, "log10_per_second": {"r²SCAN+rVV10": null, "CCSD(T) on a cluster": 1.0, "HSE06-D3(BJ)": 1.7, "rev-vdW-DF2": null, "RPBE": null, "ωB97M-V on a cluster": 1.5}}]}]}, "notes": ["Where two minima follow each other on the path, the saddle between them wasn't located. They can differ in conformation or in bonding.", "HSE06-D3(BJ)'s exact exchange is on VASP's coarser grid (PRECFOCK = Fast). "], "states": {"about": "All of these are r²SCAN+rVV10's, unless a key names another method. An atom's number is its place in the cell, and a bonded neighbour is any atom within about 1.3 times the sum of the covalent radii, which at a saddle can be a mere contact. Energies count from the surface before the step, with any arriving gas far away. An imaginary wavenumber is from DFT's curvature along a direction that the optimiser's model gave, so its size is roughly a lower limit. Stiff vibrations are the harmonic ones above 1300 cm⁻¹, of the atoms around the reacting bonds alone. A slab's gap and edges are those of the whole thin slab at its k-points, surface states and underside included, so they aren't the material's own. Those points omit Γ, so they can overstate even the slab's gap, and serve only to compare states. Where a molecule has no bound empty level, its LUMO is a state of its box. The dipole is the whole cell's, and is positive where its positive end is on top. Bader's charges are left out where their basins were doubtful, and on a slab with covalent bonds between like atoms, where their signs can mislead. Hirshfeld's are on another scale, and are usually several times smaller. ", "in_order": [{"state": "the surface before the step", "is": "a minimum", "lengths_Å": {"Ge11–H159": 1.54}, "stiff_vibrations_per_cm": [2063, 2158], "bonded_neighbours_Å": {"Ge11": "H159 1.54, Si23 2.39, Si27 2.39, Si12 2.45", "H159": "Ge11 1.54"}, "hirshfeld_charges_e": {"Ge11": 0.05, "H159": -0.06}, "gap_eV": {"r²SCAN+rVV10": 1.98, "HSE06-D3(BJ)": 2.42}, "band_edges_from_the_vacuum_eV": {"r²SCAN+rVV10": {"highest_filled": -5.38, "lowest_empty": -3.39}, "HSE06-D3(BJ)": {"highest_filled": -5.61, "lowest_empty": -3.2}}, "dipole_e_Å": 0.21}, {"state": "the arriving gas", "is": "a molecule of GeSiH₆", "lengths_Å": {"H166–Si162": 3.24, "Ge161–Si162": 2.36, "Ge161–H166": 1.53}, "stiff_vibrations_per_cm": [2130, 2144, 2145, 2215, 2228, 2229], "bonded_neighbours_Å": {"Ge161": "H167 1.53, H166 1.53, H168 1.53, Si162 2.36", "Si162": "H164 1.48, H165 1.48, H163 1.48, Ge161 2.36", "H166": "Ge161 1.53"}, "hirshfeld_charges_e": {"Ge161": 0.18, "Si162": 0.23, "H166": -0.06}, "homo_lumo_gap_eV": {"r²SCAN+rVV10": 7.08, "HSE06-D3(BJ)": 7.29}}, {"state": "the adsorbed complex", "is": "a minimum off the path, the lowest that was found with the gas whole, which may lie at another site", "energy_eV": -0.35, "lengths_Å": {"H166–Si162": 3.26, "Ge161–Si162": 2.38, "Ge161–H166": 1.53, "Si162–H154": 2.8, "Ge161–H159": 2.86}, "stiff_vibrations_per_cm": [2056, 2103, 2123, 2132, 2158, 2193, 2209, 2216], "bonded_neighbours_Å": {"H154": "Si10 1.49", "H159": "Ge11 1.54", "Ge161": "H166 1.53, H167 1.53, H168 1.53, Si162 2.38", "Si162": "H165 1.48, H163 1.48, H164 1.49, Ge161 2.38", "H166": "Ge161 1.53"}, "hirshfeld_charges_e": {"H154": -0.07, "H159": -0.06, "Ge161": 0.17, "Si162": 0.21, "H166": -0.06}, "gap_eV": {"r²SCAN+rVV10": 1.98, "HSE06-D3(BJ)": 2.41}, "dipole_e_Å": 0.2}, {"state": "the path's start", "is": "a minimum", "energy_eV": -0.27, "lengths_Å": {"Ge161–Ge11": 5.37, "Ge161–H159": 4.23, "H166–Si162": 3.2, "Ge161–Si162": 2.37, "Ge161–H166": 1.53, "Ge11–H159": 1.54}}, {"state": "saddle 1", "is": "a saddle", "energy_eV": 1.2, "lengths_Å": {"Ge161–Ge11": 4.32, "Ge161–H159": 3.35, "H166–Si162": 1.67, "Ge161–Si162": 2.54, "Ge161–H166": 1.74, "Ge11–H159": 1.54}, "angles_deg": {"Si162–Ge161–Ge11": 126, "H166–Ge161–Ge11": 140, "H159–Ge11–Ge161": 42, "Si162–Ge161–H159": 137, "H166–Ge161–H159": 134, "Ge11–H159–Ge161": 120, "Ge161–Si162–H166": 43, "Ge161–H166–Si162": 96}, "stiff_vibrations_per_cm": [1502, 1987, 2014, 2067, 2156, 2159, 2225, 2241], "bonded_neighbours_Å": {"Ge11": "H159 1.54, Si23 2.39, Si27 2.39, Si12 2.45", "H159": "Ge11 1.54", "Ge161": "H167 1.56, H168 1.56, H166 1.74, Si162 2.54", "Si162": "H165 1.48, H164 1.48, H163 1.49, H166 1.67, Ge161 2.54", "H166": "Si162 1.67, Ge161 1.74"}, "hirshfeld_charges_e": {"Ge11": 0.05, "H159": -0.06, "Ge161": 0.1, "Si162": 0.27, "H166": -0.04}, "gap_eV": {"r²SCAN+rVV10": 1.98, "HSE06-D3(BJ)": 2.41}, "dipole_e_Å": 0.18}, {"state": "intermediate 1", "is": "a minimum", "energy_eV": 1.05, "lengths_Å": {"Ge161–Ge11": 3.91, "Ge161–H159": 3.06, "H166–Si162": 1.52, "Ge161–Si162": 3.17, "Ge161–H166": 1.91, "Ge11–H159": 1.54}}, {"state": "saddle 2", "is": "a saddle", "energy_eV": 1.06, "lengths_Å": {"Ge161–Ge11": 4.02, "Ge161–H159": 3.16, "H166–Si162": 1.52, "Ge161–Si162": 3.22, "Ge161–H166": 1.93, "Ge11–H159": 1.54}, "angles_deg": {"Si162–Ge161–Ge11": 119, "H166–Ge161–Ge11": 114, "H159–Ge11–Ge161": 46, "Si162–Ge161–H159": 122, "H166–Ge161–H159": 111, "Ge11–H159–Ge161": 113, "Ge161–Si162–H166": 24, "Ge161–H166–Si162": 138}, "stiff_vibrations_per_cm": [1877, 1916, 2061, 2077, 2158, 2238, 2259, 2266], "bonded_neighbours_Å": {"Ge11": "H159 1.54, Si23 2.39, Si27 2.39, Si12 2.45", "H159": "Ge11 1.54", "Ge161": "H168 1.58, H167 1.59, H166 1.93", "Si162": "H163 1.48, H165 1.48, H164 1.48, H166 1.52", "H166": "Si162 1.52, Ge161 1.93"}, "hirshfeld_charges_e": {"Ge11": 0.05, "H159": -0.06, "Ge161": 0.14, "Si162": 0.33, "H166": -0.06}, "gap_eV": {"r²SCAN+rVV10": 1.96, "HSE06-D3(BJ)": 2.39}, "dipole_e_Å": 0.24}, {"state": "intermediate 2", "is": "a minimum", "energy_eV": 0.89, "lengths_Å": {"Ge161–Ge11": 3.74, "Ge161–H159": 2.93, "H166–Si162": 1.5, "Ge161–Si162": 3.35, "Ge161–H166": 2.14, "Ge11–H159": 1.53}, "other_bonds_since_the_reactants": "Si10–Ge161 formed"}, {"state": "intermediate 3", "is": "a minimum", "energy_eV": 0.79, "lengths_Å": {"Ge161–Ge11": 3.11, "Ge161–H159": 2.41, "H166–Si162": 1.48, "Ge161–Si162": 5.57, "Ge161–H166": 4.27, "Ge11–H159": 1.56}, "other_bonds_since_the_reactants": "Si10–Ge161 formed"}, {"state": "saddle 3", "is": "a saddle", "energy_eV": 0.96, "lengths_Å": {"Ge161–Ge11": 2.49, "Ge161–H159": 1.71, "H166–Si162": 1.48, "Ge161–Si162": 5.46, "Ge161–H166": 4.11, "Ge11–H159": 1.93}, "angles_deg": {"Si162–Ge161–Ge11": 104, "H166–Ge161–Ge11": 111, "H159–Ge11–Ge161": 43, "Si162–Ge161–H159": 97, "H166–Ge161–H159": 101, "Ge11–H159–Ge161": 86, "Ge161–Si162–H166": 21, "Ge161–H166–Si162": 152}, "imaginary_wavenumber_per_cm": 394, "stiff_vibrations_per_cm": [1514, 2014, 2052, 2161, 2213, 2227, 2235, 2243], "bonded_neighbours_Å": {"Ge11": "H159 1.93, Si23 2.39, Si27 2.39, Si12 2.48, Ge161 2.49", "H159": "Ge161 1.71, Ge11 1.93", "Ge161": "H168 1.55, H167 1.55, H159 1.71, Ge11 2.49", "Si162": "H166 1.48, H165 1.48, H164 1.48, H163 1.48", "H166": "Si162 1.48"}, "hirshfeld_charges_e": {"Ge11": 0.07, "H159": -0.05, "Ge161": 0.07, "Si162": 0.27, "H166": -0.07}, "gap_eV": {"r²SCAN+rVV10": 1.82, "HSE06-D3(BJ)": 2.22}, "dipole_e_Å": 0.09}, {"state": "the path's end", "is": "a minimum", "energy_eV": -0.63, "lengths_Å": {"Ge161–Ge11": 2.42, "Ge161–H159": 1.53, "H166–Si162": 1.48, "Ge161–Si162": 5.49, "Ge161–H166": 4.14, "Ge11–H159": 3.26}, "stiff_vibrations_per_cm": [2115, 2136, 2138, 2153, 2211, 2225, 2233, 2236], "bonded_neighbours_Å": {"Ge11": "Si23 2.40, Si27 2.40, Si12 2.45, Ge161 2.42", "H159": "Ge161 1.53", "Ge161": "H167 1.53, H168 1.53, H159 1.53, Ge11 2.42", "Si162": "H166 1.48, H164 1.48, H165 1.48, H163 1.48", "H166": "Si162 1.48"}, "hirshfeld_charges_e": {"Ge11": 0.0, "H159": -0.06, "Ge161": 0.18, "Si162": 0.27, "H166": -0.07}, "gap_eV": {"r²SCAN+rVV10": 1.98, "HSE06-D3(BJ)": 2.42}, "dipole_e_Å": 0.22}, {"state": "the surface after the step", "is": "a minimum", "lengths_Å": {"Ge161–Ge11": 2.42, "Ge161–H159": 1.53, "Ge11–H159": 3.26}, "stiff_vibrations_per_cm": [2116, 2138, 2139, 2152], "bonded_neighbours_Å": {"Ge11": "Si27 2.40, Si23 2.40, Si12 2.45, Ge161 2.42", "H159": "Ge161 1.53", "Ge161": "H167 1.53, H159 1.53, H168 1.53, Ge11 2.42"}, "hirshfeld_charges_e": {"Ge11": 0.0, "H159": -0.06, "Ge161": 0.18}, "gap_eV": {"r²SCAN+rVV10": 1.98, "HSE06-D3(BJ)": 2.42}, "band_edges_from_the_vacuum_eV": {"r²SCAN+rVV10": {"highest_filled": -5.37, "lowest_empty": -3.39}, "HSE06-D3(BJ)": {"highest_filled": -5.62, "lowest_empty": -3.2}}, "dipole_e_Å": 0.23}, {"state": "the leaving gas", "is": "a molecule of SiH₄", "lengths_Å": {"H166–Si162": 1.48}, "stiff_vibrations_per_cm": [2233, 2243, 2244, 2245], "bonded_neighbours_Å": {"Si162": "H165 1.48, H164 1.48, H163 1.48, H166 1.48", "H166": "Si162 1.48"}, "hirshfeld_charges_e": {"Si162": 0.29, "H166": -0.07}, "homo_lumo_gap_eV": {"r²SCAN+rVV10": 8.75, "HSE06-D3(BJ)": 9.01}}]}, "structures": {"about": "Positions in Å of the reacting groups and the atoms that hold them, with the vacuum along +z. The slab is periodic in its plane, so two bonded atoms may be printed a cell apart. The minima and saddles are r²SCAN+rVV10's.", "the path's start": "Ge11 8.40 7.69 15.03; Si12 10.85 7.69 14.99; Si23 7.80 5.74 13.77; Si27 7.79 9.63 13.76; H159 7.85 7.69 16.46; Ge161 5.78 4.72 18.65; Si162 5.77 2.50 17.81; H163 5.76 2.44 16.33; H164 6.98 1.80 18.31; H165 4.57 1.80 18.32; H166 5.83 4.66 20.17; H167 6.98 5.52 18.16; H168 4.51 5.48 18.26", "saddle 1": "Ge11 8.41 7.70 15.02; Si12 10.85 7.69 14.99; Si23 7.79 5.74 13.79; Si27 7.80 9.63 13.76; H159 7.86 7.72 16.46; Ge161 5.77 5.32 17.49; Si162 5.77 2.79 17.67; H163 5.76 2.46 16.22; H164 6.97 2.18 18.26; H165 4.53 2.25 18.27; H166 5.83 4.10 18.72; H167 6.99 5.82 18.31; H168 4.60 5.80 18.40", "saddle 2": "Ge11 8.42 7.70 15.03; Si12 10.86 7.69 14.98; Si23 7.79 5.75 13.79; Si27 7.80 9.63 13.76; H159 7.89 7.73 16.47; Ge161 5.43 5.80 16.94; Si162 5.81 2.71 17.77; H163 5.76 2.32 16.35; H164 7.01 2.17 18.44; H165 4.56 2.35 18.49; H166 5.97 4.21 17.90; H167 6.26 6.44 18.13; H168 4.11 5.67 17.81", "saddle 3": "Ge11 8.35 7.69 14.95; Si12 10.83 7.69 14.99; Si23 7.79 5.72 13.72; Si27 7.79 9.66 13.72; H159 8.43 7.61 16.88; Ge161 6.72 7.68 16.84; Si162 5.78 2.38 17.75; H163 5.77 2.10 16.30; H164 7.01 1.80 18.35; H165 4.58 1.77 18.37; H166 5.77 3.85 17.97; H167 6.91 8.87 17.81; H168 6.81 6.41 17.71", "the path's end": "Ge11 8.40 7.69 15.04; Si12 10.85 7.69 14.98; Si23 7.80 5.75 13.76; Si27 7.79 9.63 13.76; H159 8.05 6.37 18.00; Ge161 7.61 7.66 17.32; Si162 5.76 2.50 17.75; H163 5.76 2.11 16.32; H164 6.96 1.94 18.41; H165 4.54 1.98 18.40; H166 5.79 3.98 17.86; H167 8.21 8.84 18.08; H168 6.08 7.76 17.38"}, "run_times": ["relaxations with the learned potential PET-MAD and D3(BJ) (160 atoms): 31 s on 8 vCPUs (AMD EPYC).", "search for the step's paths with the learned potential PET-MAD and D3(BJ) (168 atoms): 8,537 s on 16 vCPUs (AMD EPYC).", "single points of a molecule or a capped cluster in HSE06-D3(BJ), ωB97M-V, r²SCAN+rVV10, in a triple-zeta basis, in PySCF, 9 runs (5 to 22 atoms): 24 to 268 s each on 8 vCPUs (AMD EPYC).", "CCSD(T) of a molecule or a capped cluster in a triple-zeta basis, with MP2 in a quadruple-zeta one, in PySCF, 3 runs (5 to 14 atoms): 14 to 123 s each on 8 vCPUs (AMD EPYC, Intel Xeon).", "CCSD(T) of a molecule or a capped cluster in a triple-zeta basis, with MP2 in a quadruple-zeta one, in PySCF, 6 runs (17 to 22 atoms): 257 to 957 s each on 16 vCPUs (AMD EPYC)."]}